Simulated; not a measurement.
{"formula": "NbMoO4", "space_group": "Cmmm", "property": "band gap", "method": {"name": "HSE06, without phonons or spin–orbit coupling", "program": "dft", "known_error": "In our one test on a magnet of a 4d or 5d metal HSE06's gap was about 2 eV wider than the measured one, and in 44 magnetic insulators of 3d metals it missed by 0.7 eV on average."}, "notes": ["Whether the gap is direct is judged in the zone of the magnetic cell, which is twice as large as the crystal's primitive cell and folds its bands.", "An atomic sphere holds only a third to three quarters of a 4d or 5d ion's spin.", "The remaining notes are on the crystal's structure and ground state.", "The gap in r²SCAN+U may be too narrow, but a U on Mo or W can also open a gap in a crystal that is really a metal.", "r²SCAN+U can choose the wrong magnetic order, or give one to a crystal that really has none."], "caution": "Some of these results are doubtful; see the notes after them.", "values": {"band_gap_eV": 0.9, "gap_type": "indirect", "least_direct_gap_eV": 1.09, "sizes_of_the_largest_moments_within_atomic_spheres_μB": {"Mo": 1.65}}, "structure": {"cell": {"a": 6.738, "b": 6.817, "c": 3.126}, "sites": [["Nb", "2a", 0, 0, 0], ["Mo", "2c", 0.5, 0, 0.5], ["O", "4g", 0.2902, 0, 0], ["O", "4j", 0, 0.187, 0.5]], "relaxed_in": "r²SCAN+U (U = 2.7 eV on Mo)", "starting_structure": "a calculated one from the Materials Project"}, "ground_state": {"method": "r²SCAN+U", "program": "dft", "energy_above_hull_meV_per_atom": 13, "band_gap_eV": 0.84, "magnetic_order": "antiferromagnetic"}, "notes_on_the_results": {"notes": ["HSE06 can hold up moments and open a false gap in a compound of a 4d or 5d metal that is really a metal, as many ruthenates and molybdates are.", "The remaining notes are on the crystal's structure and ground state.", "The crystal lies 13 meV per atom above another structure of this formula, one from our own calculations in space group I4_1md.", "A U works against bonds between atoms of Mo or W, and favours moments in their place: in our tests with r²SCAN, it removed the pairs of MoO₂'s measured structure, and took the real La₂Mo₂O₇ from 9 to 67 meV per atom above the hull. Here such atoms have moments and lie near enough to bond, so those moments, the structure and any gap may be false, and the crystal may seem more stable than it is."]}, "run_times": {"this_property": ["HSE06 single point with band energies (12 atoms, 54 k-points, bands at 5 k-points, spin-polarised): 57 s on 16 vCPUs (AMD EPYC).", "PBEsol+U single point (12 atoms, 3×3×3 k-mesh, spin-polarised): 2 s on 4 vCPUs (AMD EPYC).", "HSE06 single point (12 atoms, 54 k-points, spin-polarised): 25 s on 16 vCPUs (AMD EPYC).", "Together these used 22 vCPU-minutes."]}}